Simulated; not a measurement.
{"what": "The passage of one Fe atom through monolayer 1T-ZrS₂ with two S vacancies, one in each face and as close as they can be.", "series": ["Metals through monolayer 1T-ZrS₂ with two S vacancies, one in each face and as close as they can be (the metal changes)", "Fe through openings in monolayer 1T-ZrS₂ (the opening changes)", "Fe through sheets with two chalcogen vacancies, one in each face and as close as they can be (the sheet changes)"], "method": "Plane-wave PAW DFT in our DFT code, with a smooth cutoff about 510 eV, Gaussian smearing of 0.01 eV, a dipole correction and a search for lower electronic states at each minimum and top. Structures, and every value that names no other method, are from r²SCAN+rVV10 on Γ alone, at its own lattice constant. The values of HSE06+rVV10, rev-vdW-DF2, RPBE are single points at those structures, and not their own minima or saddles. HSE06's rVV10 has our DFT code's own fitted damping. RPBE has no dispersion. Each value under energies includes the change that r²SCAN+rVV10 gave on a Γ-centred 3×3 k-mesh. The periodic cell is neutral, with one guest, and the sheet free-standing, with no substrate, metal film or field. Energies are static, with no zero-point or thermal terms, and with collinear spin and no spin–orbit coupling.", "search": "The learned potential PET-MAD-S 1.6 proposed the structures: it dropped the atom on up to ten spots of each face (or of one, where they're alike) and put it at 16 random places in the sheet, all within 3.4 Å of the defect's middle, and relaxed 13 ways through, of which 2 had their minima relaxed in DFT. The minima and tops given here were then relaxed in r²SCAN+rVV10, with every atom free and the cell fixed, the tops by a climbing elastic band. The atom was also dropped into the widest channel in r²SCAN+rVV10 itself. The path is the lowest over all those hops, which may be joined through copies by symmetry. Hops that looked far lower than the highest weren't climbed. No path was tried on which the atom stays behind in place of one of the sheet's, so a lower route may exist. The landings and the path were chosen on the coarser k-mesh. In choosing the deepest minimum, one more within 0.15 eV of the lowest was also compared on the finer one.", "lab_check": "The barriers are unchecked, as we found no measured one for a metal's passage through a known opening. Against related measurements, mostly on supported sheets or bulk crystals, r²SCAN+rVV10 missed two of our marks. Taking a top under the free atom's energy plus 0.3 eV as passable, it gave 4 of 5 reported outcomes (3 of them inferred with DFT's help), but not the only one that was blocked, Au at bilayer silica. For K on graphene it gave a binding 46% (0.46 eV) stronger, and a height just over 7% lower, than those on graphite, against marks of 25% and 7%. It met our marks on 6 bond lengths in graphene's holes (1.2% off on average; 4 are EXAFS fits of N-doped carbon powders) and on adatoms' sites and magnetism (5 of 6 right, but not Co's site).", "known_errors": "The search can miss a lower path or minimum. A second one, with other random starts and twice the effort, moved 5 of 58 random cases' barriers by over 0.1 eV: one down by 0.4 eV (53%), and four up by 8 to 14%. Another learned potential led DFT to a barrier over 0.1 eV lower in 2 of 27 (by 4 to 5%), and to such a deeper minimum in 1 of 28 (by 7% of its binding). Cells about twice as large moved 10 barriers by 0.05 eV on average (1.5% of their mean, but 45% of the smallest), and their binding energies by up to 7%, though the cases that depend most on the k-mesh weren't among them. In 4 cases VASP, on the same structures, differed by up to 0.02 eV in the barrier (at most 8%) and up to 0.13 eV in the binding energy (29% of that one).", "definitions": "A minimum counts if the guest has pulled none of the sheet's atoms from its place and lies within 4.2 Å of the defect's axis, or else only where no other was found. A landing is the lowest such one that an atom dropped from that side relaxed into, which can lie within the sheet, or at which the proposed paths stopped at over 1.9 Å from the middle on that side, if the way from there has the same top. A barrier is the path's top over that landing, so it leaves out the energy to get away again afterwards. The binding energy is the free atom's and the empty sheet's, less that of the deepest minimum that counts, which needn't lie on the path. A height is over the sheet's middle plane, as that lies about the atom. The solid metal is bcc Fe.", "empty_sheet": {"cell": "Zr16S30", "unstrained_lattice_constant_A": 3.678, "faces_are_alike": true, "widest_straight_channel_radius_to_the_nuclei_A": 2.24, "cell_moment_muB": {"r²SCAN+rVV10": 2.0, "HSE06+rVV10": 2.0, "rev-vdW-DF2": 2.0, "RPBE": 2.0}, "about_the_moments": "On the finer k-mesh r²SCAN+rVV10 gives the cell 2.22 μB, so these moments, and the splitting of any levels, come partly from the coarser one.", "highest_filled_and_lowest_empty_level_from_the_upper_vacuum_eV": {"r²SCAN+rVV10": [-5.22, -5.12], "HSE06+rVV10": [-5.25, -4.98]}, "about": "This is the lowest form that was found from starts near the plain cut. One whose atoms have hopped to other sites could be lower.", "largest_move_as_the_opening_relaxed_A": 0.41}, "free_atom_moment_muB": {"r²SCAN+rVV10": 4.0, "HSE06+rVV10": 4.0, "rev-vdW-DF2": 4.0, "RPBE": 4.0}, "outcome": "In r²SCAN+rVV10 the cell's moment is 0 μB at the upper landing and 2 at the top, so the barrier assumes that the spin changes freely on the way.", "energies": {"barrier_from_above_eV": {"r²SCAN+rVV10": 1.54, "HSE06+rVV10": 1.54, "rev-vdW-DF2": 1.17, "RPBE": 1.22}, "binding_energy_eV": {"r²SCAN+rVV10": 4.07, "HSE06+rVV10": 3.22, "rev-vdW-DF2": 4.16, "RPBE": 3.45}, "top_over_the_free_atom_eV": {"r²SCAN+rVV10": -2.53, "HSE06+rVV10": -1.67, "rev-vdW-DF2": -2.98, "RPBE": -2.24}, "deepest_minimum_over_the_solid_metal_eV": {"r²SCAN+rVV10": 0.81}, "top_over_the_solid_metal_eV": {"r²SCAN+rVV10": 2.35}, "deepest_minimum_over_an_adatom_on_the_perfect_sheet_eV": {"r²SCAN+rVV10": -0.1, "HSE06+rVV10": -0.17, "rev-vdW-DF2": 0.08, "RPBE": 0.13}, "top_over_an_adatom_on_the_perfect_sheet_eV": {"r²SCAN+rVV10": 1.44, "HSE06+rVV10": 1.38, "rev-vdW-DF2": 1.25, "RPBE": 1.35}}, "agreement": {"barrier_from_above": "The 4 functionals span 0.37 eV (24% of r²SCAN+rVV10's value), and agree on the sign.", "binding_energy": "The 4 functionals span 0.94 eV (23% of r²SCAN+rVV10's value), and agree on the sign.", "top_over_the_free_atom": "The 4 functionals span 1.31 eV (52% of r²SCAN+rVV10's value), and agree on the sign."}, "rates": {"about": "log₁₀ of the passages a second of an atom at the upper landing, by Arrhenius's law with an assumed, and not calculated, attempt frequency of 10¹³ per second. It leaves out getting away on the far side, and the atom's leaving by easier ways.", "at_100_C": {"r²SCAN+rVV10": -7.8, "HSE06+rVV10": -7.8, "rev-vdW-DF2": -2.8, "RPBE": -3.5, "spread_in_decades": 5.0}, "at_400_C": {"r²SCAN+rVV10": 1.5, "HSE06+rVV10": 1.5, "rev-vdW-DF2": 4.2, "RPBE": 3.9, "spread_in_decades": 2.8}}, "landing_from_above": {"height_A": 1.33, "nearest_neighbours_A": {"S": [2.23, 2.23], "Zr": [2.69, 2.69, 2.73]}, "guest_hirshfeld_moment_muB": 2.5, "guest_bader_charge_e": -0.23, "largest_move_of_a_sheet_atom_A": 0.21, "cell_moment_muB": {"r²SCAN+rVV10": 0.0, "HSE06+rVV10": 0.0, "rev-vdW-DF2": 0.0, "RPBE": 0.0}, "about_the_moments": "On the finer k-mesh r²SCAN+rVV10 gives the cell 0.24 μB, so these moments, and the splitting of any levels, come partly from the coarser one.", "highest_filled_and_lowest_empty_level_from_the_upper_vacuum_eV": {"r²SCAN+rVV10": [-5.24, -5.08], "HSE06+rVV10": [-5.26, -4.93]}}, "top_of_the_path": {"height_A": -0.0, "nearest_neighbours_A": {"S": [2.21, 2.21], "Zr": [2.58, 2.59]}, "guest_hirshfeld_moment_muB": 2.17, "guest_bader_charge_e": 0.08, "largest_move_of_a_sheet_atom_A": 0.94, "cell_moment_muB": {"r²SCAN+rVV10": 2.0, "HSE06+rVV10": 2.0, "rev-vdW-DF2": 2.0, "RPBE": 2.0}, "about_the_moments": "On the finer k-mesh r²SCAN+rVV10 gives the cell 0.17 μB, so these moments, and the splitting of any levels, come partly from the coarser one.", "highest_filled_and_lowest_empty_level_from_the_upper_vacuum_eV": {"r²SCAN+rVV10": [-5.17, -5.02], "HSE06+rVV10": [-5.24, -4.88]}, "energy_of_bending_the_sheet_alone_eV": 0.93}, "path": {"about": "From above to below, in r²SCAN+rVV10, without the finer mesh. Energies count from the landing from above, and the images' include the smearing's entropy.", "steps": [{"minimum_eV": 0.0, "height_A": 1.33, "nearest_neighbours_A": {"S": [2.23, 2.23], "Zr": [2.69, 2.69, 2.73]}}, {"hop": "climbed", "top_eV": 0.78, "images_height_A": [1.33, 1.42, 1.5, 1.31, 1.29, 1.51], "images_eV": [0.0, 0.32, 0.78, 0.68, 0.15, 0.0], "images_cell_moment_muB": [0.0, 0.0, 0.0, 0.0, 4.0, 4.0]}, {"minimum_eV": 0.0, "height_A": 1.51, "nearest_neighbours_A": {"S": [2.17, 2.23, 2.23], "Zr": [2.71, 2.76, 2.86]}}, {"hop": "climbed", "top_eV": 1.45, "images_height_A": [1.51, 1.34, 0.86, 0.49, -0.0, -0.48, -0.86, -1.31, -1.51], "images_eV": [0.0, 0.1, 0.46, 1.23, 1.45, 1.24, 0.47, 0.13, 0.0], "images_cell_moment_muB": [4.0, 4.0, 2.0, 2.0, 2.0, 2.0, 2.0, 4.0, 4.0]}, {"minimum_eV": 0.0, "height_A": -1.51, "nearest_neighbours_A": {"S": [2.17, 2.23, 2.23], "Zr": [2.71, 2.76, 2.86]}}, {"hop": "a copy of another by symmetry", "top_eV": 0.78, "images_height_A": [-1.51, -1.29, -1.31, -1.5, -1.42, -1.33], "images_eV": [0.0, 0.15, 0.68, 0.78, 0.32, 0.0], "images_cell_moment_muB": [4.0, 4.0, 0.0, 0.0, 0.0, 0.0]}, {"minimum_eV": 0.0, "height_A": -1.33, "nearest_neighbours_A": {"S": [2.23, 2.23], "Zr": [2.69, 2.69, 2.73]}}], "crosses_this_far_from_the_axis_A": 0.0, "higher_paths_tops_eV": [1.65]}, "structures": {"about": "Cartesian positions in Å, from r²SCAN+rVV10, of the guest and of 24 of the sheet's atoms about its way.", "cell": [[14.714, 0.0, 0.0], [-7.357, 12.742, 0.0], [0.0, 0.0, 17.0]], "empty": ["Zr -1.08 1.88 0.00", "Zr -2.81 4.87 0.00", "S -0.90 3.76 1.49", "S -2.80 2.66 -1.49", "Zr 2.81 -4.87 0.00", "Zr 1.08 -1.88 0.00", "S 2.80 -2.66 1.49", "S 0.90 -3.76 -1.49", "Zr 3.03 1.75 -0.27", "S 4.54 0.57 1.35", "S 2.62 -0.50 -1.39", "Zr 0.93 4.80 -0.05", "S 2.76 3.65 1.35", "S 0.88 2.52 -1.39", "Zr 4.62 -1.59 -0.05", "S 4.75 2.74 -1.58", "S -4.75 -2.74 1.58", "Zr -4.62 1.59 0.05", "S -2.62 0.50 1.38", "S -4.54 -0.57 -1.35", "Zr -0.93 -4.80 0.05", "Zr -3.03 -1.75 0.27", "S -0.88 -2.52 1.39", "S -2.76 -3.65 -1.35"], "landing_from_above": ["Fe -0.77 -0.45 1.35", "Zr -1.00 1.82 -0.07", "Zr -2.80 4.84 -0.03", "S -0.90 3.72 1.44", "S -2.84 2.64 -1.51", "Zr 2.79 -4.85 -0.03", "Zr 1.07 -1.78 -0.07", "S 2.77 -2.64 1.44", "S 0.87 -3.78 -1.51", "Zr 2.93 1.69 -0.20", "S 4.52 0.54 1.38", "S 2.70 -0.52 -1.46", "Zr 0.92 4.81 -0.06", "S 2.72 3.65 1.38", "S 0.90 2.59 -1.46", "Zr 4.63 -1.61 -0.06", "S 4.68 2.70 -1.50", "S -4.68 -2.70 1.59", "Zr -4.58 1.61 0.03", "S -2.73 0.61 1.52", "S -4.53 -0.57 -1.35", "Zr -0.90 -4.77 0.03", "Zr -2.92 -1.69 0.24", "S -0.84 -2.67 1.52", "S -2.75 -3.64 -1.35"], "top_of_the_path": ["Fe 0.00 0.00 0.00", "Zr -1.47 1.95 0.85", "Zr -2.87 4.90 0.23", "S -0.95 4.07 1.95", "S -2.82 2.60 -1.04", "Zr 2.87 -4.90 -0.23", "Zr 1.47 -1.95 -0.85", "S 2.82 -2.60 1.04", "S 0.95 -4.07 -1.95", "Zr 2.98 1.51 -0.31", "S 4.51 0.41 1.26", "S 3.10 -0.49 -1.95", "Zr 0.86 4.78 0.29", "S 2.82 3.50 1.36", "S 0.53 2.01 -0.75", "Zr 4.79 -1.67 -0.34", "S 4.67 2.72 -1.57", "S -4.67 -2.72 1.57", "Zr -4.79 1.67 0.34", "S -3.10 0.49 1.95", "S -4.51 -0.41 -1.26", "Zr -0.86 -4.78 -0.29", "Zr -2.98 -1.51 0.31", "S -0.53 -2.01 0.75", "S -2.82 -3.50 -1.36"]}, "run_times": ["relaxation with r²SCAN+rVV10 in our DFT code (3 atoms): 7 s on 8 vCPUs (AMD EPYC).", "starting structures, relaxed by the learned potential PET-MAD-S 1.6 (46 atoms): 48 s on 4 vCPUs (AMD EPYC).", "r²SCAN+rVV10 relaxations in our DFT code, with searches for lower electronic states, 24 runs (46 to 47 atoms): 150 to 1,538 s each on 16 vCPUs (AMD EPYC, Intel Xeon).", "a search for resting places and paths, by the learned potential PET-MAD-S 1.6 (47 atoms): 754 s on 8 vCPUs (AMD EPYC).", "r²SCAN+rVV10 climbing elastic band in our DFT code, with a search for lower electronic states at its top, 4 runs (47 atoms): 668 to 2,333 s each on 16 vCPUs (AMD EPYC, Intel Xeon).", "single points in our DFT code, with searches for lower electronic states, by r²SCAN+rVV10, rev-vdW-DF2, RPBE, 5 runs (1 to 47 atoms): 396 to 1,219 s each on 16 vCPUs (AMD EPYC, AMD EPYC 9755, Intel Xeon).", "HSE06+rVV10 single point in our DFT code, started from r²SCAN+rVV10's, with searches for lower electronic states, 2 runs (47 atoms): 33 to 37 s each on one H100.", "single points in our DFT code, with searches for lower electronic states, by r²SCAN+rVV10 (46 atoms): 140 s on 16 vCPUs (AMD EPYC).", "HSE06+rVV10 single point in our DFT code, started from r²SCAN+rVV10's, with searches for lower electronic states (1 atoms): 28 s on one H200.", "HSE06+rVV10 single point in our DFT code, started from r²SCAN+rVV10's, with searches for lower electronic states (46 atoms): 1,246 s on 16 vCPUs (AMD EPYC).", "r²SCAN+rVV10 relaxation of the solid metal in our DFT code (1 atoms): 9 s on 8 vCPUs (AMD EPYC)."]}